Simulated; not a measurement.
{"formula": "Sc4Ir7Si6", "space_group": "Im-3m", "property": "electric field gradients and quadrupole couplings", "method": {"name": "r²SCAN", "program": "dft", "known_error": "These runs use's own PAW data, which differ from the ground state's."}, "notes": ["The gradients are for atoms at rest. Vzz is the tensor's principal value of largest size. A coupling is the size of eQVzz/h, for the isotope's tabulated quadrupole moment Q (Stone, IAEA, INDC(NDS)-0833, 2021). A site's number counts its element's sites in the structure's order.", "Spin–orbit coupling is left out, which can move the gradients at and beside Ir. In our tests it moved some heavy elements' by next to nothing, and Bi's in Bi₂Se₃ by over half."], "caution": "Some of these results are doubtful; see the notes after them.", "structure": {"cell": {"a": 8.023}, "sites": [["Sc", "8c", 0.25, 0.25, 0.25], ["Ir", "2a", 0, 0, 0], ["Ir", "12d", 0.25, 0, 0.5], ["Si", "12e", 0.3181, 0, 0]], "relaxed_in": "r²SCAN", "starting_structure": "a calculated one from the Materials Project"}, "values": {"sites": {"Sc": {"Vzz_1e21_V_per_m2": 7.67, "asymmetry": 0.0, "isotope": "45Sc", "quadrupole_coupling_size_MHz": 40.8, "highest_NQR_line_MHz": 8.74}, "Ir1": {"Vzz_1e21_V_per_m2": 0.0}, "Ir2": {"Vzz_1e21_V_per_m2": 0.96, "asymmetry": 0.0, "Vzz_axis": "along ⟨100⟩", "isotope": "191Ir", "quadrupole_coupling_size_MHz": 19.0, "highest_NQR_line_MHz": 9.52}, "Si": {"Vzz_1e21_V_per_m2": -0.09, "asymmetry": 0.0}}}, "ground_state": {"method": "r²SCAN", "program": "dft", "energy_above_hull_meV_per_atom": 0, "magnetic_order": "none"}, "notes_on_the_results": {"notes": ["By Löwdin's projections in the DFT code, Ir2's d orbitals hold 8.08 electrons, and dxy + dx²−y² − (dxz + dyz)/2 − dz² is +0.16, with z along the axis of Vzz. These counts move charge from anions to cations, so they compare only between sites with like neighbours, and to about 0.03 electron. A positive imbalance makes Vzz more positive, but uneven p orbitals, which aren't counted, often outweigh it.", "The gradient at Ir2 is less sure than the known error says.", "At Sc and Si, a coarser mesh of k-points may change the gradient by up to a quarter, or by 0.04 × 10²¹ V/m² where it is small."]}, "run_times": {"this_property": ["r²SCAN single point with electric field gradients (17 atoms, 9×9×9 k-mesh): 24 s on 4 vCPUs (Intel Xeon).", "r²SCAN single point with electric field gradients on a coarser k-mesh as a check (17 atoms, 7×7×7 k-mesh): 12 s on 4 vCPUs (Intel Xeon).", "r²SCAN single point (17 atoms, 7×7×7 k-mesh): 13 s on 4 vCPUs (AMD EPYC).", "Together these used 3.3 vCPU-minutes."]}}